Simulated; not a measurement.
{"formula": "Ag3Br3Cl2", "space_group": "Cm", "property": "Bader charges", "method": {"name": "r²SCAN+rVV10, with Bader's analysis of the density", "program": "our DFT code", "known_error": "In our tests on over 100 crystals, our DFT code's and VASP's mean charges of an element differed by 0.01 e in the median, and by about 0.3 e at most, in perchlorates, where our DFT code's match a calculation with all the electrons."}, "notes": ["Sites are numbered by element in the order of the structure's list, and are given only where an element's atoms differ by 0.05 e or more.", "A Bader charge is not an oxidation state: in a salt it's usually smaller, and in an alloy it also counts how the atoms share the space.", "Our own script averages the atoms' charges, and gives any maximum of the density on a bond between two like atoms of a non-metal or metalloid to those atoms.", "Electrons between the atoms, as in an electride, count as an atom's unless the density has a maximum there."], "caution": "The crystal's structure or ground state is in some doubt; see the notes after the results.", "structure": {"cell": {"a": 11.588, "b": 5.986, "c": 12.281, "beta": 90.65}, "sites": [["Ag", "2a", 0, 0, 0], ["Ag", "2a", 0.0034, 0, 0.3955], ["Ag", "2a", 0.0613, 0, 0.6962], ["Ag", "2a", 0.6006, 0, 0.198], ["Ag", "2a", 0.6634, 0, 0.8922], ["Ag", "2a", 0.6733, 0, 0.5017], ["Br", "2a", 0.0865, 0, 0.1981], ["Br", "2a", 0.1915, 0, 0.514], ["Br", "2a", 0.5768, 0, 0.6959], ["Br", "2a", 0.7847, 0, 0.0704], ["Br", "2a", 0.7912, 0, 0.3201], ["Br", "2a", 0.8753, 0, 0.8215], ["Cl", "2a", 0.1725, 0, 0.8809], ["Cl", "2a", 0.4903, 0, 0.0123], ["Cl", "2a", 0.4944, 0, 0.3799], ["Cl", "2a", 0.8884, 0, 0.5656]], "relaxed_in": "r²SCAN+rVV10", "starting_structure": "a calculated one from the Alexandria database"}, "values": {"mean_charges_e": {"Ag": 0.67, "Br": -0.33, "Cl": -0.51}, "charges_of_unlike_sites_e": {"Br1": -0.41, "Br2": -0.41, "Br3": -0.41, "Br4": -0.23, "Br5": -0.25, "Br6": -0.25, "Cl1": -0.53, "Cl2": -0.54, "Cl3": -0.54, "Cl4": -0.44}, "mean_basin_volumes_Å3": {"Ag": 18.3, "Br": 31.7, "Cl": 28.2}}, "ground_state": {"method": "r²SCAN+rVV10", "program": "our DFT code", "energy_above_hull_meV_per_atom": 38, "magnetic_order": "none"}, "notes_on_the_results": {"notes": ["The basins leave out 3% of the cell, where the density is under 0.001 electrons per bohr³.", "The remaining notes are on the crystal's structure and ground state.", "The crystal's relaxation moved far from the starting structure.", "The ground state's bands, in r²SCAN+rVV10, touch or overlap only slightly, and that functional can close a real gap."]}, "run_times": {"this_property": ["Our DFT code, r²SCAN+rVV10 single point with Bader charges (16 atoms, 243 k-points): 38 s on 16 vCPUs (Intel Xeon)."]}}